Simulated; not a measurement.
{"formula": "CsNaPuCl6", "space_group": "P-31c", "property": "magnetic ground state among collinear orders", "method": {"name": "r²SCAN+U (U = 1 eV on Pu)", "program": "dft", "known_error": "Our tests don't give its error for the magnetic order of a compound of Np or Pu, and it can choose the wrong order, or give one to a crystal that really has none."}, "notes": ["The moments are spins alone, and a site's is that within a sphere whose radius is about 0.4 of its atom's shortest bond.", "The values with spin–orbit coupling rest on a further run, with no atom moved and the spins started along c. All the others leave it out. A small change in an actinide's spin doesn't show that the coupling matters little.", "The moments on plutonium are the spins alone, without the orbital moment, which opposes the spin and is usually as large or larger. The real moments on plutonium, and their order, may be quite different, or they may vanish."], "caution": "Some of these results are doubtful; see the notes after them.", "values": {"magnetic_order": "ferromagnetic", "kind_of_order_is_decided_in_this_method": false, "net_moment_μB_per_formula_unit": 4.0, "magnetisation_T": 0.14, "site_moments_μB": {"Pu": 3.86}, "with_spin_orbit": {"sizes_of_spin_moments_μB": {"Pu": 3.68}, "net_spin_moment_μB_per_formula_unit": 3.86}, "without_it_on_the_same_k_points": {"sizes_of_spin_moments_μB": {"Pu": 3.86}, "net_spin_moment_μB_per_formula_unit": 4.0}, "list_of_orders": [{"order": "parallel spins", "energy_meV_per_magnetic_atom": 0}, {"order": "spins opposed in none of the Pu–Pu pairs at 7.06 Å and half at 8.63 Å", "energy_meV_per_magnetic_atom": 0.0}, {"order": "spins opposed in none of the Pu–Pu pairs at 7.06 Å and all at 8.63 Å", "energy_meV_per_magnetic_atom": 0.0}, {"order": "spins opposed in all of the Pu–Pu pairs at 7.06 Å and all at 8.63 Å", "energy_meV_per_magnetic_atom": 0.1}]}, "structure": {"cell": {"a": 7.113, "c": 15.219}, "sites": [["Cs", "2b", 0, 0, 0], ["Na", "2c", "1/3", "2/3", 0.25], ["Pu", "2d", "2/3", "1/3", 0.25], ["Cl", "12i", 0.0199, 0.3783, 0.6521]], "relaxed_in": "r²SCAN+U (U = 1 eV on Pu)", "starting_structure": "a calculated one from the Alexandria database"}, "ground_state": {"method": "r²SCAN+U", "program": "dft", "energy_above_hull_meV_per_atom": 18}, "notes_on_the_results": {"notes": ["By their coarse meshes of k-points, the list's energies can be several meV off.", "The magnetic order is undecided, since the lowest states are too close to rank with confidence. One of them has opposed spins and no net moment, and the values are for another. The spins lie 7.1 Å or more apart and hardly couple, so they would be paramagnetic at all but the lowest temperatures.", "This is the lowest state found from nine collinear starts. The list's distances and energies, per Pu, are from rougher runs with fewer k-points, on the structure relaxed from parallel spins. With the full k-points, and relaxed only where that promised a gain, the best other state (spins opposed in none of the pairs at 7.06 Å and all at 8.63 Å) lies within 0.1 meV per Pu of it. In the rougher runs, an opposed order at +0.1 meV per Pu has a gap in r²SCAN+U that is 0.10 eV wider than parallel spins'. The list leaves out further states, from +0.1 up.", "An order of the f orbitals strains the crystal by up to 1.6% and shifts atoms by up to 0.06 Å, which is averaged out in the structure that is given.", "The electrons with a U may settle in several states, and this is the lowest that a search found in this cell. The orbitals with a U have less symmetry than the starting structure, and the atoms were free to follow. An order of f orbitals can distort a crystal far more here than it really does. A run that starts from free atoms' orbitals, with high parallel spins, ends instead in another insulating state. That lies 27 meV per atom above the lowest state that a search of the orbitals finds, with both on a starting guess that a learned potential had relaxed and DFT hadn't."]}}